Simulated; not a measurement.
{"formula": "CsRb2InSb2", "space_group": "Ibam", "property": "orbital make-up of the electronic states", "method": {"name": "r²SCAN+rVV10, with Löwdin's projections of the states", "program": "our DFT code", "known_error": "In our tests on 61 crystals, our DFT code and VASP agreed within 0.05 eV on a centre and 1 point on a share nine times in ten, but another choice of orbitals often changes a share by 10 to 60% of itself, and typically moves a centre by 0.1 eV, or by 0.3 for an early metal's d and 0.7 for a metal's p."}, "notes": ["Our DFT code projects the states on free atoms' orbitals, made orthogonal by Löwdin's method, and our own script averages over energy, so counts and shares are approximate.", "A shell's centre is the mean energy of the middle 80% of its filled states, over all its element's atoms, and its marks are the means around their 10% and 90% points. Its count includes its share of the bonds, so a formally empty shell has one too.", "Energies are from the valence-band top, and states are counted down to −17 eV. A shell may have gaps between its marks, so its centre is a mean and needn't be a level. Weight in a distant band can pull a mark far out, and the centre too.", "The shares of the highest filled and the lowest empty state are means over any states that are degenerate with them. Those within 0.3 eV can differ, since a flatter band nearby can outweigh that state.", "The empty d shell of Cs isn't projected on, so the other atoms' shares take in part of that weight.", "These states are calculated without spin–orbit coupling, which would split Cs 5p, In 5p, Rb 4p and Sb 5p.", "The remaining notes are on the crystal's structure and ground state.", "Without spin–orbit coupling, a narrow gap in r²SCAN+rVV10 of a compound of Sb, Te, Hg or Tl can be too wide as well as too narrow."], "caution": "Some of these results are doubtful; see the notes after them.", "values": {"filled_shells": {"Cs 5p": {"electrons_per_atom": 6.0, "centre_eV": -9.82, "lower_mark_eV": -10.4, "upper_mark_eV": -9.2}, "Rb 4p": {"electrons_per_atom": 6.0, "centre_eV": -12.1, "lower_mark_eV": -12.2, "upper_mark_eV": -12.0}, "In 5s": {"electrons_per_atom": 1.2, "centre_eV": -5.23, "lower_mark_eV": -9.0, "upper_mark_eV": -4.0}, "In 5p": {"electrons_per_atom": 1.9, "centre_eV": null, "lower_mark_eV": null, "upper_mark_eV": -0.9}, "Sb 5s": {"electrons_per_atom": 1.7, "centre_eV": -8.05, "lower_mark_eV": -9.2, "upper_mark_eV": -5.3}, "Sb 5p": {"electrons_per_atom": 4.2, "centre_eV": -1.03, "lower_mark_eV": -3.4, "upper_mark_eV": -0.2}}, "shares_within_0.3_eV_of_the_valence_band_top_percent": {"Sb 5p": 90, "In 5p": 1, "the rest": 8}, "shares_within_0.3_eV_of_the_conduction_band_bottom_percent": {"Sb 5p": 21, "In 5s": 18, "Sb 5s": 8, "In 5p": 2, "the rest": 50}, "shares_of_the_highest_filled_state_percent": {"Sb 5p": 94, "the rest": 6}, "shares_of_the_lowest_empty_state_percent": {"Sb 5s": 24, "Sb 5p": 4, "In 5s": 2, "the rest": 70}}, "structure": {"cell": {"a": 9.161, "b": 15.317, "c": 7.583}, "sites": [["Cs", "4a", 0, 0, 0.25], ["Rb", "8j", 0.1931, 0.3258, 0], ["In", "4b", 0.5, 0, 0.25], ["Sb", "8j", 0.1792, 0.5978, 0]], "relaxed_in": "r²SCAN+rVV10", "starting_structure": "a calculated one from the Alexandria database"}, "ground_state": {"method": "r²SCAN+rVV10", "program": "our DFT code", "energy_above_hull_meV_per_atom": 24, "magnetic_order": "none"}, "notes_on_the_results": {"notes": ["Part of In 5p lies far down, among the s bands, which pull its lower mark down to −8.8 eV, and can pull its centre too, which comes out at −3.26 eV, so neither is given as a value.", "The highest energy at which Cs 5p holds most of the states is −9.10 eV, with no empty range between that and the next filled states. The highest energy at which Rb 4p holds most of the states is −11.95 eV, and the next band begins 1.25 eV above that.", "The rest of the states lies in shells that aren't named, such as most elements' outer s, or in no orbital, as between the atoms. At the conduction-band bottom it is so large that the named shells are a poor description. Most metals' empty p shells aren't projected on, so their neighbours' counts and shares take in part of that weight."]}, "run_times": {"this_property": ["Our DFT code, r²SCAN+rVV10 single point with density of states (12 atoms, 5×5×5 k-mesh, 8×8×8 k-mesh for the density of states): 77 s on 16 vCPUs (Intel Xeon)."]}}